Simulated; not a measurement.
{"material": "Nb2C", "space_group": "Pnma (62)", "method": "Plane-wave PAW DFT in our DFT code, on a perfect, fully ordered crystal, which may really be disordered, or stable only at another pressure or temperature. The main method, r²SCAN, relaxed it at 0 K within its space group, and searched its primitive cell for a lower electronic or magnetic state. Its Fermi surface is in r²SCAN, PBEsol, LAK (the meta-GGA of Lebeda, Aschebrock and Kümmel), HSE06 and r²SCAN with spin–orbit coupling, all from that structure and any moments, with no further search. Spin–orbit coupling is left out unless it's named. The interpolated bands were cut into sheets at a row of energies, for a thermal mean at 295 K, and Chambers's formula was summed over the electrons' semiclassical orbits on them, without magnetic breakdown. Except in any section on phonons, the scattering isn't calculated. Every state is assumed to have either the same mean free path λ or the same relaxation time, whose size then cancels from the weak-field Hall coefficient. In r²SCAN with spin–orbit coupling the sheets are the program's coarser ones, since the run with the usual ones failed. The Hall tensors for assumed scattering in r²SCAN with spin–orbit coupling, at 295 K, and any bands' parts of them, come instead from further runs, in which our own code summed the weak-field limit of Chambers's formula over the sheets' triangles, with no orbits. Those sheets were cut at the usual accuracy, though in r²SCAN with spin–orbit coupling without the program's optional refinement.", "definitions": "The Hall tensor R is that of E = (R B) × J, and is negative for electrons. Its mean is a third of its trace. The Hall density is 1/|eR|, from that mean, and counts the carriers only for a single round pocket. ρλ is the resistivity times an equal path, and its mean is that of the mean conductivity. The Hall mobility is the size of the mean R over the mean resistivity, so in an anisotropic metal it mixes directions. It's left out where the anisotropy is extreme, or puts it above the mobility for every choice of axes. The ballistic conductance is per area of the named plane. x lies along a, y in the plane of a and b, and z at right angles to both.", "tests": "Our tests, as shares of a Hall tensor's largest component (or of 0.5e-10 m³/C, if that is more), for assumed scattering: in the main method, finer meshes and sheets moved about 4,000 metals' tensors at 0 K by a median 0.3%, about one in 100 by over 10%, and the worst by 56%. Our own sum over the triangles stands in for the orbits where the usual sheets failed, where ρλ differs over tenfold between directions, or where the tensors at 0 and 295 K lie very far apart. In PBEsol, VASP with BoltzTraP2 repeated 131 cells of up to 8 atoms within a median 2.5% for equal paths and 5% for equal times, though a tenth were over about 20% off, and the worst 73%. The finer settings moved the mean transverse magnetoresistance at 100 T nm by a median 0.3% of itself and up to 20%, where it's over 0.001%. HSE06's k-mesh is twice as coarse as the others', and neither it nor the phonons' meshes were tested.", "lab_check": "Our Hall coefficients missed their lab check, which was fixed beforehand for equal paths. In 15 nonmagnetic compounds at room temperature, two of them silicides and none an aluminide, the main method's differed from the measured ones by a median 59%, with one sign wrong, and 5 of 14 elements' signs were wrong too. For equal times the compounds' differed by 57%, with no sign wrong. With the phonons' own scattering they differed by 39%, with no sign wrong, in the 14 that gave a value. Most of the measurements are of films or were read off figures, and three doubtful ones were left out. Other studies of three of our worst misses, which we looked for only afterwards, differ from those used by up to tenfold and lie nearer to ours, so these figures may overstate our errors up to twofold.", "series": ["The C–Nb system: Hall coefficients"], "with_the_phonons'_scattering": "Its phonons weren't calculated, so its stability is unchecked too.", "Hall_coefficient_at_295_K_for_assumed_scattering_1e-10_m3_C": {"r²SCAN": {"equal_mean_free_paths": {"field along a": -12.5, "field along b": -23.3, "field along c": -11.0, "mean": -15.6}, "equal_relaxation_times": {"field along a": -11.6, "field along b": -50.1, "field along c": -19.3, "mean": -27.0}}, "PBEsol": {"equal_mean_free_paths": {"field along a": -10.6, "field along b": -23.8, "field along c": -9.25, "mean": -14.6}, "equal_relaxation_times": {"field along a": -13.8, "field along b": -50.5, "field along c": -17.2, "mean": -27.2}}, "LAK": {"equal_mean_free_paths": {"field along a": -12.6, "field along b": -19.9, "field along c": -10.1, "mean": -14.2}, "equal_relaxation_times": {"field along a": -11.0, "field along b": -46.5, "field along c": -18.5, "mean": -25.4}}, "HSE06": {"equal_mean_free_paths": {"field along a": -12.7, "field along b": -23.3, "field along c": -8.64, "mean": -14.9}, "equal_relaxation_times": {"field along a": -11.0, "field along b": -48.9, "field along c": -18.8, "mean": -26.2}}, "r²SCAN with spin–orbit coupling": {"equal_mean_free_paths": {"field along a": -13.1, "field along b": -26.7, "field along c": -11.4, "mean": -17.0}, "equal_relaxation_times": {"field along a": -9.79, "field along b": -56.4, "field along c": -17.3, "mean": -27.8}}}, "its_mean_for_equal_paths": {"sign": "All 5 methods with a value have it negative, though they share that assumption.", "range_across_methods_1e-10_m3_C": 2.8, "as_percent_of_their_mean_size": 18.0}, "from_that_mean": {"r²SCAN": {"sign": "as of electrons", "Hall_density_1e22_per_cm3": 0.399, "Hall_density_per_atom": 0.0562, "Hall_mobility_for_each_nm_of_path_cm2_V_s": 4.06}, "PBEsol": {"sign": "as of electrons", "Hall_density_1e22_per_cm3": 0.428, "Hall_density_per_atom": 0.0603, "Hall_mobility_for_each_nm_of_path_cm2_V_s": 3.85}, "LAK": {"sign": "as of electrons", "Hall_density_1e22_per_cm3": 0.439, "Hall_density_per_atom": 0.0618, "Hall_mobility_for_each_nm_of_path_cm2_V_s": 3.82}, "HSE06": {"sign": "as of electrons", "Hall_density_1e22_per_cm3": 0.42, "Hall_density_per_atom": 0.0591, "Hall_mobility_for_each_nm_of_path_cm2_V_s": 3.8}, "r²SCAN with spin–orbit coupling": {"sign": "as of electrons", "Hall_density_1e22_per_cm3": 0.366, "Hall_density_per_atom": 0.0516, "Hall_mobility_for_each_nm_of_path_cm2_V_s": 4.17}}, "by_band_in_r²SCAN_for_equal_paths": {"about": "The bands near the Fermi level, upwards in energy, but for those with next to no part. Two that a screw axis sticks together on a face of the zone count as one.", "bands": [{"percent_of_the_conductivity": 0.0, "part_of_the_mean_Hall_coefficient_1e-10_m3_C": 0.02}, {"percent_of_the_conductivity": 34.0, "part_of_the_mean_Hall_coefficient_1e-10_m3_C": 11.0}, {"percent_of_the_conductivity": 65.9, "part_of_the_mean_Hall_coefficient_1e-10_m3_C": -26.6}]}, "magnetoresistance": {"about": "The rise of the resistivity in a field, in % and to no finer than 0.001, for equal paths. It depends only on the field times the path. A mean is over fields and currents along x, y and z. These values have no lab check.", "transverse_mean": {"r²SCAN": {"100 T nm": 3.3, "1000 T nm": 86.0}, "PBEsol": {"100 T nm": 3.4, "1000 T nm": 87.0}, "LAK": {"100 T nm": 3.3, "1000 T nm": 86.0}, "HSE06": {"100 T nm": 3.3, "1000 T nm": 89.0}, "r²SCAN with spin–orbit coupling": {"100 T nm": 3.4, "1000 T nm": 88.0}}, "longitudinal_mean": {"r²SCAN": {"100 T nm": 1.9, "1000 T nm": 30.0}, "PBEsol": {"100 T nm": 1.8, "1000 T nm": 27.0}, "LAK": {"100 T nm": 1.8, "1000 T nm": 30.0}, "HSE06": {"100 T nm": 1.8, "1000 T nm": 30.0}, "r²SCAN with spin–orbit coupling": {"100 T nm": 1.3, "1000 T nm": 23.0}}, "in_r²SCAN_at_100_T_nm": {"field along x": {"current along x": 1.7, "current along y": 4.6, "current along z": 2.3}, "field along y": {"current along x": 4.2, "current along y": 2.1, "current along z": 2.6}, "field along z": {"current along x": 2.9, "current along y": 3.3, "current along z": 1.8}}}, "Fermi_surface": {"r²SCAN": {"rho_lambda_1e-16_ohm_m2": {"along a": 43.8, "along b": 43.6, "along c": 31.2, "mean": 38.5}, "mean_speed_1e5_m_s": 4.05, "ballistic_conductance_1e15_S_m2": {"(001)": 0.218, "(100)": 0.174, "(010)": 0.177, "(110)": 0.178, "(101)": 0.213, "(011)": 0.191, "(111)": 0.192}}, "PBEsol": {"rho_lambda_1e-16_ohm_m2": {"along a": 45.3, "along b": 40.3, "along c": 30.9, "mean": 37.9}, "mean_speed_1e5_m_s": 3.45, "ballistic_conductance_1e15_S_m2": {"(001)": 0.221, "(100)": 0.172, "(010)": 0.189, "(110)": 0.188, "(101)": 0.215, "(011)": 0.2, "(111)": 0.2}}, "LAK": {"rho_lambda_1e-16_ohm_m2": {"along a": 41.4, "along b": 42.2, "along c": 30.5, "mean": 37.2}, "mean_speed_1e5_m_s": 4.3, "ballistic_conductance_1e15_S_m2": {"(001)": 0.224, "(100)": 0.183, "(010)": 0.183, "(110)": 0.184, "(101)": 0.219, "(011)": 0.196, "(111)": 0.198}}, "HSE06": {"rho_lambda_1e-16_ohm_m2": {"along a": 44.2, "along b": 45.0, "along c": 31.4, "mean": 39.1}, "mean_speed_1e5_m_s": 5.05, "ballistic_conductance_1e15_S_m2": {"(001)": 0.215, "(100)": 0.172, "(010)": 0.171, "(110)": 0.173, "(101)": 0.211, "(011)": 0.186, "(111)": 0.188}}, "r²SCAN with spin–orbit coupling": {"rho_lambda_1e-16_ohm_m2": {"along a": 46.4, "along b": 47.0, "along c": 32.8, "mean": 40.9}, "mean_speed_1e5_m_s": 3.92, "ballistic_conductance_1e15_S_m2": {"(001)": 0.206, "(100)": 0.164, "(010)": 0.165, "(110)": 0.165, "(101)": 0.201, "(011)": 0.179, "(111)": 0.18}}}, "at_0_K": {"Hall_coefficient_1e-10_m3_C": {"r²SCAN": {"equal_mean_free_paths": {"field along a": -12.9, "field along b": -26.1, "field along c": -14.2, "mean": -17.7}, "equal_relaxation_times": {"field along a": -13.9, "field along b": -52.5, "field along c": -24.0, "mean": -30.1}}, "r²SCAN with spin–orbit coupling": {"equal_mean_free_paths": {"field along a": -13.9, "field along b": -29.6, "field along c": -15.2, "mean": -19.6}, "equal_relaxation_times": {"field along a": -11.9, "field along b": -59.1, "field along c": -20.9, "mean": -30.6}}}, "largest_change_of_a_component_with_finer_meshes_and_sheets_in_r²SCAN": {"equal_mean_free_paths": {"1e-10_m3_C": 0.058, "percent_of_the_largest_component": 0.2}, "equal_relaxation_times": {"1e-10_m3_C": 0.091, "percent_of_the_largest_component": 0.2}}}, "copper_calculated_likewise": {"Hall_coefficient_at_295_K_1e-10_m3_C": {"with_the_phonons'_scattering": {"r²SCAN": -0.399, "PBEsol": -0.389, "RPBE": -0.477}, "equal_mean_free_paths": {"r²SCAN": -0.357, "PBEsol": -0.358, "LAK": -0.35, "HSE06": -0.375}, "equal_relaxation_times": {"r²SCAN": -0.452, "PBEsol": -0.453, "LAK": -0.444, "HSE06": -0.472}}, "transverse_magnetoresistance_at_100_T_nm_percent": {"r²SCAN": 0.027, "PBEsol": 0.027, "LAK": 0.027, "HSE06": 0.028}}, "structure_in_r²SCAN": {"conventional_cell": {"lengths_A": [10.9713, 3.0942, 4.975], "angles_deg": [90.0, 90.0, 90.0]}, "primitive_vectors_A": [[10.9713, 0.0, 0.0], [0.0, 3.0942, 0.0], [0.0, 0.0, 4.975]], "fractional_sites": [["Nb", 0.0459, 0.25, 0.2461], ["Nb", 0.4541, 0.75, 0.7461], ["Nb", 0.9541, 0.75, 0.7539], ["Nb", 0.5459, 0.25, 0.2539], ["Nb", 0.2034, 0.25, 0.7352], ["Nb", 0.2966, 0.75, 0.2352], ["Nb", 0.7966, 0.75, 0.2648], ["Nb", 0.7034, 0.25, 0.7648], ["C", 0.3757, 0.25, 0.4904], ["C", 0.1243, 0.75, 0.9904], ["C", 0.6243, 0.75, 0.5096], ["C", 0.8757, 0.25, 0.0096]]}, "run_times": ["r²SCAN relaxation of the crystal, with a search for lower electronic states, in our DFT code (12 atoms): 372 s on 32 vCPUs (Intel Xeon).", "r²SCAN Fermi sheets at 295 K, with their orbits in a magnetic field, in our DFT code (12 atoms): 202 s on 16 vCPUs (AMD EPYC).", "r²SCAN Fermi sheets at 0 K, with their orbits in a magnetic field, in our DFT code, 2 runs (12 atoms): 20 to 144 s each on 16 vCPUs (AMD EPYC, Intel Xeon).", "PBEsol Fermi sheets at 295 K, with their orbits in a magnetic field, in our DFT code (12 atoms): 163 s on 16 vCPUs (AMD EPYC).", "LAK Fermi sheets at 295 K, with their orbits in a magnetic field, in our DFT code (12 atoms): 288 s on 16 vCPUs (Intel Xeon).", "HSE06 Fermi sheets at 295 K, with their orbits in a magnetic field, in our DFT code (12 atoms): 149 s on 16 vCPUs (AMD EPYC).", "r²SCAN with spin–orbit coupling Fermi sheets at 295 K, with their orbits in a magnetic field, in our DFT code, in which at least one calculation stopped for want of memory: 119 s on 16 vCPUs (AMD EPYC).", "r²SCAN with spin–orbit coupling Fermi sheets at 295 K, with their orbits in a magnetic field, in our DFT code (12 atoms): 111 s on 16 vCPUs (Intel Xeon).", "r²SCAN with spin–orbit coupling Fermi sheets at 0 K, with their orbits in a magnetic field, in our DFT code (12 atoms): 76 s on 16 vCPUs (AMD EPYC).", "r²SCAN with spin–orbit coupling Fermi sheets at 295 K, for the sum over their triangles, in our DFT code (12 atoms): 130 s on 16 vCPUs (Intel Xeon)."]}